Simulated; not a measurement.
{"formula": "BAsO3", "space_group": "P2_1/c", "property": "spin–orbit splittings at the band edges", "method": {"name": "r²SCAN with spin–orbit coupling", "program": "dft", "known_error": "In our tests on 11 semiconductors with no atom heavier than tellurium, r²SCAN's split-off energies were typically 5% under the measured ones (in Carrier and Wei, arXiv:cond-mat/0403409), while its gaps are usually too narrow, and its spin splittings have had only one test against measurement (Sakano et al., arXiv:1205.3005)."}, "notes": ["The bands, and so the gap, were made self-consistent with spin–orbit coupling, with no atom moved.", "The crystal has an inversion, which with time reversal keeps every level twofold, so no band's spins are split.", "Coordinates of k are in the reciprocal axes of the conventional cell.", "The remaining notes are on the crystal's structure and ground state.", "The gap in r²SCAN+rVV10 is typically 20 to 30% too narrow, by our tests."], "values": {"r²SCAN_gap_without_the_coupling_eV": 4.66, "r²SCAN_gap_with_the_coupling_eV": 4.66, "valence_top_at": "near k = (0.5, 0.29, 0)", "conduction_bottom_at": "zone-boundary point k = (0.5, 0, 0)", "valence_spin_splitting_meV": 0, "valence_spin_splitting_coefficient_α_eV_Å": 0, "conduction_spin_splitting_meV": 0, "conduction_spin_splitting_coefficient_α_eV_Å": 0}, "structure": {"cell": {"a": 6.453, "b": 4.891, "c": 8.257, "beta": 106.56}, "sites": [["B", "4e", 0.2085, 0.2431, 0.1276], ["As", "4e", 0.234, 0.6528, 0.3826], ["O", "4e", 0.0536, 0.0861, 0.1684], ["O", "4e", 0.2723, 0.4954, 0.1972], ["O", "4e", 0.31, 0.151, 0.0133]], "relaxed_in": "r²SCAN+rVV10", "starting_structure": "a calculated one from the Open Quantum Materials Database"}, "ground_state": {"method": "r²SCAN+rVV10", "program": "dft", "energy_above_hull_meV_per_atom": 44, "magnetic_order": "none"}, "notes_on_the_results": {"notes": ["Without the coupling, neither edge is a threefold level that lies clear of the other bands, so no split-off energy is given."]}, "run_times": {"this_property": ["r²SCAN single point (20 atoms, 36 k-points): 10 s on 4 vCPUs (AMD EPYC).", "r²SCAN single point (20 atoms, 150 k-points): 9 s on 16 vCPUs (AMD EPYC).", "r²SCAN single point with band energies (20 atoms, 36 k-points, bands at 102 k-points): 12 s on 16 vCPUs (AMD EPYC).", "r²SCAN single point with band energies, 2 runs (20 atoms, 36 k-points): 16 s (bands at 29 k-points) and 18 s (bands at 26 k-points) on 4 vCPUs (AMD EPYC).", "r²SCAN+SOC single point with band energies (20 atoms, 36 k-points, with a search for the band edges over many further k-points): 13 s on 16 vCPUs (AMD EPYC).", "Together these used 12 vCPU-minutes."]}}